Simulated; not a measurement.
{"formula": "V12MoAl3", "space_group": "Pmmm", "property": "Bader charges", "method": {"name": "r²SCAN, with Bader's analysis of the density", "program": "our DFT code", "known_error": "In our tests on over 100 crystals, our DFT code's and VASP's mean charges of an element differed by 0.01 e in the median, and by about 0.3 e at most, in perchlorates, where our DFT code's match a calculation with all the electrons."}, "notes": ["Sites are numbered by element in the order of the structure's list, and are given only where an element's atoms differ by 0.05 e or more.", "A Bader charge is not an oxidation state: in a salt it's usually smaller, and in an alloy it also counts how the atoms share the space.", "Our own script averages the atoms' charges, and gives any maximum of the density on a bond between two like atoms of a non-metal or metalloid to those atoms.", "Electrons between the atoms, as in an electride, count as an atom's unless the density has a maximum there."], "caution": "The crystal's structure or ground state is in some doubt; see the notes after the results.", "structure": {"cell": {"a": 4.761, "b": 4.844, "c": 9.529}, "sites": [["V", "2i", 0.2528, 0, 0], ["V", "2j", 0.2627, 0, 0.5], ["V", "2r", 0, 0.5, 0.1266], ["V", "2r", 0, 0.5, 0.3747], ["V", "4v", 0.5, 0.2531, 0.2503], ["Mo", "1f", 0.5, 0.5, 0], ["Al", "1h", 0.5, 0.5, 0.5], ["Al", "2q", 0, 0, 0.2509]], "relaxed_in": "r²SCAN", "starting_structure": "a calculated one from the Alexandria database"}, "values": {"mean_charges_e": {"V": 0.21, "Mo": -1.41, "Al": -0.38}, "charges_of_unlike_sites_e": {"V1": 0.28, "V2": 0.12, "V3": 0.3, "V4": 0.11, "V5": 0.24, "Al1": -0.31, "Al2": -0.42}, "mean_basin_volumes_Å3": {"V": 12.9, "Mo": 20.3, "Al": 14.7}}, "ground_state": {"method": "r²SCAN", "program": "our DFT code", "energy_above_hull_meV_per_atom": 90, "magnetic_order": "antiferromagnetic", "kind_of_order_is_decided_in_this_method": false}, "notes_on_the_results": {"notes": ["The remaining notes are on the crystal's structure and ground state.", "The magnetic order is undecided, since the lowest states are too close to rank with confidence. Only some starts reach its moments, and DFT often gives such a metal moments that the real one lacks, so this one's may not be real."]}, "run_times": {"this_property": ["Our DFT code, r²SCAN single point with Bader charges (32 atoms, 243 k-points, spin-polarised): 3.6 min on 16 vCPUs (AMD EPYC)."]}}